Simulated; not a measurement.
{"formula": "C5H12BaCl2O11P2", "space_group": "C2/m", "property": "electric field gradients and quadrupole couplings", "method": {"name": "r²SCAN+rVV10", "program": "dft", "known_error": "In our tests on 74 crystals, 83 quadrupole couplings of various elements lay typically 10% from the measured ones, and within 25% four times in five, though small ones can be far off."}, "notes": ["The gradients are for atoms at rest. Vzz is the tensor's principal value of largest size. A coupling is the size of eQVzz/h, for the isotope's tabulated quadrupole moment Q (Stone, IAEA, INDC(NDS)-0833, 2021). A site's number counts its element's sites in the structure's order.", "Our tests had no ²H. Where water or a CH₃, NH₃ or NH₄ group turns, a measured coupling is an average, and can be far smaller.", "The remaining notes are on the crystal's structure and ground state.", "The gap in r²SCAN+rVV10 is typically 20 to 30% too narrow, by our tests."], "caution": "Some of these results are doubtful; see the notes after them.", "values": {"sites": {"Ba": {"Vzz_1e21_V_per_m2": -4.25, "asymmetry": 0.76, "isotope": "137Ba", "quadrupole_coupling_size_MHz": 24.3, "highest_NQR_line_MHz": 13.3}, "H1": {"Vzz_1e21_V_per_m2": 2.84, "asymmetry": 0.03, "isotope": "2H", "quadrupole_coupling_size_MHz": 0.196, "highest_NQR_line_MHz": 0.149}, "H2": {"Vzz_1e21_V_per_m2": 2.8, "asymmetry": 0.03, "isotope": "2H", "quadrupole_coupling_size_MHz": 0.194, "highest_NQR_line_MHz": 0.147}, "H3": {"Vzz_1e21_V_per_m2": 3.8, "asymmetry": 0.1, "isotope": "2H", "quadrupole_coupling_size_MHz": 0.263, "highest_NQR_line_MHz": 0.204}, "H4": {"Vzz_1e21_V_per_m2": 3.65, "asymmetry": 0.12, "isotope": "2H", "quadrupole_coupling_size_MHz": 0.252, "highest_NQR_line_MHz": 0.197}, "H5": {"Vzz_1e21_V_per_m2": 2.73, "asymmetry": 0.04, "isotope": "2H", "quadrupole_coupling_size_MHz": 0.189, "highest_NQR_line_MHz": 0.143}, "H6": {"Vzz_1e21_V_per_m2": 3.9, "asymmetry": 0.12, "isotope": "2H", "quadrupole_coupling_size_MHz": 0.27, "highest_NQR_line_MHz": 0.21}, "H7": {"Vzz_1e21_V_per_m2": 2.75, "asymmetry": 0.04, "isotope": "2H", "quadrupole_coupling_size_MHz": 0.19, "highest_NQR_line_MHz": 0.145}, "C1": {"Vzz_1e21_V_per_m2": 1.2, "asymmetry": 0.26}, "C2": {"Vzz_1e21_V_per_m2": 1.16, "asymmetry": 0.59}, "C3": {"Vzz_1e21_V_per_m2": -4.15, "asymmetry": 0.68}, "C4": {"Vzz_1e21_V_per_m2": -4.1, "asymmetry": 0.77}, "C5": {"Vzz_1e21_V_per_m2": -4.63, "asymmetry": 0.63}, "P1": {"Vzz_1e21_V_per_m2": -6.26, "asymmetry": 0.91}, "P2": {"Vzz_1e21_V_per_m2": 6.8, "asymmetry": 0.92}, "O1": {"Vzz_1e21_V_per_m2": -13.6, "asymmetry": 0.85, "isotope": "17O", "quadrupole_coupling_size_MHz": 8.43, "highest_NQR_line_MHz": 2.29}, "O2": {"Vzz_1e21_V_per_m2": -15.0, "asymmetry": 0.1, "isotope": "17O", "quadrupole_coupling_size_MHz": 9.31, "highest_NQR_line_MHz": 2.79}, "O3": {"Vzz_1e21_V_per_m2": -14.9, "asymmetry": 0.01, "isotope": "17O", "quadrupole_coupling_size_MHz": 9.22, "highest_NQR_line_MHz": 2.77}, "O4": {"Vzz_1e21_V_per_m2": 13.7, "asymmetry": 0.12, "isotope": "17O", "quadrupole_coupling_size_MHz": 8.45, "highest_NQR_line_MHz": 2.53}, "O5": {"Vzz_1e21_V_per_m2": 13.5, "asymmetry": 0.16, "isotope": "17O", "quadrupole_coupling_size_MHz": 8.38, "highest_NQR_line_MHz": 2.5}, "O6": {"Vzz_1e21_V_per_m2": 7.61, "asymmetry": 0.15, "isotope": "17O", "quadrupole_coupling_size_MHz": 4.71, "highest_NQR_line_MHz": 1.41}, "O7": {"Vzz_1e21_V_per_m2": -13.8, "asymmetry": 0.81, "isotope": "17O", "quadrupole_coupling_size_MHz": 8.56, "highest_NQR_line_MHz": 2.34}, "O8": {"Vzz_1e21_V_per_m2": 7.48, "asymmetry": 0.08, "isotope": "17O", "quadrupole_coupling_size_MHz": 4.63, "highest_NQR_line_MHz": 1.39}, "Cl": {"Vzz_1e21_V_per_m2": 38.7, "asymmetry": 0.01, "Vzz_axis": "towards a neighbouring C", "isotope": "35Cl", "quadrupole_coupling_size_MHz": 76.4, "highest_NQR_line_MHz": 38.2}}}, "structure": {"cell": {"a": 15.695, "b": 7.509, "c": 14.312, "beta": 118.8}, "sites": [["Ba", "4i", 0.2094, 0, 0.4446], ["H", "4i", 0.1536, 0, 0.0195], ["H", "4i", 0.294, 0, 0.9522], ["H", "8j", 0.0193, 0.1038, 0.6896], ["H", "8j", 0.066, 0.3004, 0.457], ["H", "8j", 0.1056, 0.117, 0.0932], ["H", "8j", 0.1155, 0.2646, 0.5788], ["H", "8j", 0.1826, 0.1165, 0.8714], ["C", "4i", 0.1461, 0, 0.0911], ["C", "4i", 0.2266, 0, 0.8771], ["C", "4i", 0.2433, 0, 0.7829], ["C", "4i", 0.2419, 0, 0.1902], ["C", "4i", 0.4959, 0, 0.1955], ["P", "4i", 0.37, 0, 0.716], ["P", "4i", 0.4306, 0, 0.275], ["O", "4i", 0.0169, 0, 0.3085], ["O", "4i", 0.1808, 0, 0.6909], ["O", "4i", 0.2525, 0, 0.2795], ["O", "4i", 0.3188, 0, 0.1718], ["O", "4i", 0.3398, 0, 0.8116], ["O", "8j", 0.0511, 0.3282, 0.6665], ["O", "8j", 0.1282, 0.271, 0.5188], ["O", "8j", 0.159, 0.3296, 0.3441], ["Cl", "8j", 0.0379, 0.3053, 0.8867]], "relaxed_in": "r²SCAN+rVV10", "starting_structure": "a measured one from the Crystallography Open Database"}, "ground_state": {"method": "r²SCAN+rVV10", "program": "dft", "energy_above_hull_meV_per_atom": 195, "magnetic_order": "none"}, "notes_on_the_results": {"notes": ["Among the atoms of Cl, Vzz lies along 2 different directions.", "By Löwdin's projections, Cl's p orbital along the axis of Vzz holds 1.24 electrons, and the two across it 1.94 each on average. These counts move charge from anions to cations, so they compare only between sites with like neighbours, and to about 0.03 electron. In our tests such counts followed large changes of a gradient, but not always those of about 10%.", "Where the asymmetry is near 1, Vzz's sign and axis say little."]}, "run_times": {"this_property": ["r²SCAN+rVV10 single point with electric field gradients (66 atoms, 60 k-points): 39 s on 16 vCPUs (AMD EPYC).", "r²SCAN+rVV10 single point (66 atoms, 60 k-points): 40 s on 16 vCPUs (AMD EPYC).", "Together these used 21 vCPU-minutes."]}}